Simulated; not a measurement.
{"formula": "Nb2FeIn", "space_group": "P4/mmm", "property": "electric field gradients and quadrupole couplings", "method": {"name": "r²SCAN", "program": "dft", "known_error": "In our tests on 74 crystals, none a known magnet or with a U, 83 quadrupole couplings lay typically 10% from the measured ones, but small ones can be far off, and in four salts with nearly degenerate d orbitals Fe's Mössbauer splittings were mostly 1.6 to 3 times too large."}, "notes": ["The gradients are for atoms at rest. Vzz is the tensor's principal value of largest size. A coupling is the size of eQVzz/h, for the isotope's tabulated quadrupole moment Q (Stone, IAEA, INDC(NDS)-0833, 2021).", "Spin–orbit coupling is left out, which can move the gradients at and beside In. In our tests it moved some heavy elements' by next to nothing, and Bi's in Bi₂Se₃ by over half.", "The gradients are those of the magnetic state, whose order, uneven filling of the orbitals or slight distortion can give a site a gradient or an asymmetry that the structure's symmetry forbids. Where it makes a site's atoms differ, the largest is given. An NQR line leaves out the hyperfine field of that order, which would split it.", "The remaining notes are on the crystal's structure and ground state.", "r²SCAN puts the magnetic metals Cr, Fe and Co too low in energy beside many of their compounds, so one that has been made can seem unstable, most of all where that element is among its competing phases.", "r²SCAN can give a metal moments that are too large, or that the real one lacks, and can choose the wrong order."], "caution": "Some of these results are doubtful; see the notes after them.", "structure": {"cell": {"a": 2.96, "c": 7.802}, "sites": [["Nb", "2g", 0, 0, 0.2061], ["Fe", "1c", 0.5, 0.5, 0], ["In", "1d", 0.5, 0.5, 0.5]], "relaxed_in": "r²SCAN", "starting_structure": "a calculated one from the Alexandria database"}, "values": {"sites": {"Nb": {"Vzz_1e21_V_per_m2": 1.52, "asymmetry": 0.48, "isotope": "93Nb", "quadrupole_coupling_size_MHz": 11.7, "highest_NQR_line_MHz": 1.92}, "Fe": {"Vzz_1e21_V_per_m2": 1.17, "asymmetry": 0.57}, "In": {"Vzz_1e21_V_per_m2": -9.2, "asymmetry": 0.23, "Vzz_axis": "along c", "isotope": "115In", "quadrupole_coupling_size_MHz": 172, "highest_NQR_line_MHz": 28.5}}}, "ground_state": {"method": "r²SCAN", "program": "dft", "energy_above_hull_meV_per_atom": 71, "magnetic_order": "antiferromagnetic"}, "notes_on_the_results": {"notes": ["By Löwdin's projections, In's p orbital along the axis of Vzz holds 0.91 electrons, and the two across it 0.74 each on average. These counts move charge from anions to cations, so they compare only between sites with like neighbours, and to about 0.03 electron. In our tests an imbalance of under 0.2 electron followed the gradient poorly.", "At Nb and Fe, a coarser mesh of k-points may change the gradient by up to a quarter, or by 0.04 × 10²¹ V/m² where it is small.", "The remaining notes are on the crystal's structure and ground state.", "In its magnetic order, a distortion strains the crystal by up to 0.7%, which is averaged out in the structure that is given."]}, "run_times": {"this_property": ["r²SCAN single point with electric field gradients, 2 runs (8 atoms, spin-polarised): 42 s (1,344 k-points) and 84 s (2,800 k-points) on 16 vCPUs (AMD EPYC).", "r²SCAN single point (8 atoms, 650 k-points, spin-polarised): 24 s on 16 vCPUs (AMD EPYC).", "Together these used 40 vCPU-minutes."]}}